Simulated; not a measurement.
{"property": "capture of carriers at a defect's level", "host": "β-Si₃N₄", "formula": "Si3N4", "space_group": "P6_3/m", "defect": "Ti on a site of Si next to a vacancy of Si", "symbol": "Ti_Si–v_Si", "level": "(0/-1)", "method": "Every value is calculated by DFT, and not measured, in our plane-wave PAW DFT code. Each is under its method's name: the screened hybrid HSE06; DD-r²SCAN, which is r²SCAN with a share of 1/ε∞ = 0.248 of unscreened exact exchange; the middle-range hybrid HISS; or plain r²SCAN, whose gap is too narrow. The cell has 168 sites, on r²SCAN's lattice, with one mean-value k-point and smooth cutoffs centred on 480 eV (HSE06 and HISS) and 510 eV (DD-r²SCAN and r²SCAN). Each charge's start came from a search of many sites, shapes and spins in r²SCAN and HSE06, on an earlier build, or from further HSE06 relaxations that bettered it. HSE06 relaxed those starts. To find two states that a downhill path joins, one charge's structure is then given the other charge and relaxed. Each method relaxed both states at those spins, and followed each along the line through the minima, with closed shells kept unpolarised. Lower electronic states were searched for at both minima's structures, and not at the other points. The points take a looser SCF tolerance than the default, which moved a test's energy by under 0.2 meV. Where the carrier leaves its orbital on the defect, the difference of the two curves is extended as a straight line. Levels have Kumagai and Oba's correction (Phys. Rev. B 89, 195205), and count from that method's own band edges. The ions beyond the cell are added, as a second vibration that a point charge displaces, to the relaxation energies, Huang–Rhys factors, light, barriers and cross-sections. Cross-sections follow Alkauskas, Yan and Van de Walle (Phys. Rev. B 90, 075202), on each method's anharmonic curves. All take HSE06's electron–phonon coupling with the bands within 26 meV of the edge, uncorrected for the cell's charge, and a point charge's Sommerfeld factor at HSE06's harmonic mean mass. That analysis is by our own code. There is no spin–orbit coupling, dispersion term, vibrational entropy or narrowing of the gap by vibrations.", "lab_check": {"result": "This kind missed most of the marks that were set before it was compared with measurements. Only its levels passed. The figures are HSE06's, mostly for Si, Ge and GaN, and no gate oxide or silicon nitride was checked.", "levels": "Passed in HSE06 and DD-r²SCAN, and missed in the other two. 55 of 57 were found, and missed by 0.13 eV on average (10% of the gap), and by up to 0.67. DD-r²SCAN's missed by 0.13, HISS's by 0.18 and r²SCAN's by 0.28. Differences within a host missed by 0.14 eV, which is 90% of their mean size, though those over 0.2 eV had the right sign in 93% of pairs. The only three in oxides (Ga₂O₃ and ZnO) were all about 0.4 eV too shallow (34 to 71% of their depth). HSE06's gaps of GaN and AlN are 8% too narrow, and the other hybrids' 5 to 16% too wide. Oxides' gaps may be further off.", "relaxation_energies": "Missed. 20 were too large by 0.17 eV on average (53% of the measured mean), as an offset and not a factor, and the other hybrids' were larger still. In GaN about 0.07 eV of that comes from how the measured ones are defined. Changes within a host were good to 28%, and those over 0.1 eV had the right sign in 96% of pairs. Ten phonon energies were 37% too low, largely as they leave out the ions beyond the cell.", "light": "Missed. All 16 energies were too low, by 0.45 eV on average (17%; DD-r²SCAN's missed by 12% and HISS's by 11%) and by up to 1.3 in ZnO, though changes over 0.2 eV within a host all had the right sign. Ten widths in GaN were within 11% on average, but their order was unreliable.", "cross_sections": "Missed badly. 30 of 44 got a value. The 16 that release under three times their relaxation energy were off by a median factor of 10, and by up to 10⁵. The other 14 were off by a median factor of about 6,000, and by up to 10¹⁰ or more, nearly all too low, as were all 7 at attractive centres.", "barriers": "Missed. The cross-sections' own had a value for only 11, which missed by 0.02 eV on average, or as much as their size. Of the 16 classical barriers on the curves, 8 were under 0.1 eV, and the rest were 0.12 to 2.3 eV. So a high barrier or a small cross-section here doesn't show that the real capture is slow."}, "known_error": "A random sample, of 69 levels of 25 defects, was repeated in HSE06 in a cell about twice as large, at one k-point. In gaps over 2 eV the levels moved by 0.3% of the gap on average, the relaxation energies by 1.5% of their mean and the barriers by 5% of theirs. In narrower gaps those were 1.3%, 7% and 27%, the last mostly in a few cases. Cross-sections typically moved under twofold, but at worst by over 10⁵ (in Ge). By the later, fuller set of those repeats, about one in nine distances between the minima, and one in seven Huang–Rhys factors, moved by 10% or more. Searching 26 crossings in all coordinates changed their barriers by about 20% of their mean, and lowered 5 by over 0.1 eV. In a small cell, VASP's HSE06 repeated 172 sums of the two relaxation energies to 0.3% of their mean in the wider gaps, and to 0.5% in the narrower. In one more it ended in another electronic state, and was 55% higher. A barrier that rests on an extended curve is rough. Searching 61 defects again, with three times the random moves, found a lower state at 7 of their 183 stable charges (4%).", "definitions": "Q is the mass-weighted distance along the straight line from the higher charge's minimum (x = 0) to the lower's (x = 1). A charge's relaxation energy is its energy at the other's structure above its own minimum. Its phonon energy is from the cell's curvature along Q about that minimum, and its Huang–Rhys factor counts the phonons in its relaxation. A barrier on the curves is the least classical energy at which the two states meet, with the carrier at its band's edge. Tunnelling or a crossing off the line can make a real activation energy far lower, and a repulsive centre's field adds to it. Marcus's is (released − λ)²/4λ, for the mean relaxation energy λ, where the two are within twofold. A capture is inverted if it releases more than the final charge's relaxation energy. Light's energies are vertical ones, between the level and that band's edge. They're given where they lie in the gap and both charges keep the carrier on the defect, and don't show that it glows. A width is at half height, for a Gaussian. It takes one vibration along the line for all those in the cell, and so is narrower than they would give wherever soft and stiff ones both take part. A cross-section is for direct capture by many phonons alone, into one final structure, and is the coefficient over √(3kT/m), with the density-of-states mass. It leaves out capture through excited or hydrogen-like states, other vibrations, Auger capture and light, so a real one can be far larger. The carrier is taken to be in its band, though many oxides trap holes by themselves. A host's atom between the sites, with an empty site beside it, has sometimes just swung aside by about 1 Å, with its bonds whole. A small v is a vacancy.", "notes_with_values_in_HSE06_unless_they_name_another_method": ["Some of these results are doubtful; see the notes after them."], "band_gap_eV": {"HSE06": 5.77, "DD-r²SCAN": 6.95, "HISS": 6.62, "r²SCAN": 4.99}, "level_above_valence_band_eV": {"HSE06": 1.21, "DD-r²SCAN": 1.84, "HISS": 1.76, "r²SCAN": 0.66}, "distance_between_the_minima_u½Å": {"HSE06": 0.97, "DD-r²SCAN": 0.97, "HISS": 0.98, "r²SCAN": 0.85}, "longest_move_of_an_atom_Å": {"HSE06": 0.1, "DD-r²SCAN": 0.1, "HISS": 0.11, "r²SCAN": 0.08}, "part_of_each_relaxation_energy_from_ions_beyond_the_cell_eV": 0.21, "states": [{"charge": 0, "net_spin_μB": 0, "structure_in_HSE06": "One N lies between the sites, with 1 N at 1.47 Å, 1 Si at 1.76 Å and 1 Ti at 1.82 Å. One Ti lies 0.92 Å from a 4-fold site of Si, with 5 N at 1.82 to 2.58 Å. A 4-fold site of Si is empty, 2.87 Å from the N and 2.27 Å from the Ti. A 3-fold site of N is empty, 1.14 Å from the N and 1.53 Å from the Ti. The two empty sites are 1.73 Å apart. Those two atoms are 1.82 Å apart.", "relaxation_is_a_rough_one_from_an_extended_curve_in": "r²SCAN", "relaxation_energy_eV": {"HSE06": 0.79, "DD-r²SCAN": 0.9, "HISS": 0.96, "r²SCAN": 0.55}, "phonon_energy_meV": {"HSE06": 73, "DD-r²SCAN": 77, "HISS": 79, "r²SCAN": 67}, "Huang_Rhys_factor": {"HSE06": 9.6, "DD-r²SCAN": 11.0, "HISS": 11.0, "r²SCAN": 6.7}}, {"charge": -1, "net_spin_μB": 1, "structure_in_HSE06": "One N lies between the sites, with 1 N at 1.47 Å, 1 Si at 1.76 Å and 1 Ti at 1.82 Å. One Ti lies 0.94 Å from a 4-fold site of Si, with 5 N at 1.82 to 2.60 Å. A 4-fold site of Si is empty, 2.86 Å from the N and 2.24 Å from the Ti. A 3-fold site of N is empty, 1.14 Å from the N and 1.52 Å from the Ti. The two empty sites are 1.73 Å apart. Those two atoms are 1.82 Å apart.", "relaxation_energy_eV": {"HSE06": 0.86, "DD-r²SCAN": 0.96, "HISS": 1.0, "r²SCAN": 0.57}, "phonon_energy_meV": {"HSE06": 82, "DD-r²SCAN": 85, "HISS": 86, "r²SCAN": 75}, "Huang_Rhys_factor": {"HSE06": 9.6, "DD-r²SCAN": 10.0, "HISS": 11.0, "r²SCAN": 6.5}}], "electron_capture": {"reaction": "Ti_Si–v_Si(0) + e⁻ → Ti_Si–v_Si(-1)", "centre": "neutral", "energy_released_eV": {"HSE06": 4.56, "DD-r²SCAN": 5.11, "HISS": 4.86, "r²SCAN": 4.32}, "barrier_rests_on_an_extended_curve_in": "HSE06, DD-r²SCAN, HISS and r²SCAN", "barrier_on_the_curves_eV": {"HSE06": "over 2.5", "DD-r²SCAN": "over 2.5", "HISS": "over 2.5", "r²SCAN": "over 2.5"}, "Marcus's_barrier_eV": {"HSE06": "over 2.5", "DD-r²SCAN": "over 2.5", "HISS": "over 2.5", "r²SCAN": "over 2.5"}, "emitted_light_eV": {"HSE06": 3.7, "DD-r²SCAN": 4.15, "HISS": 3.86, "r²SCAN": 3.75}, "its_width_at_0_K_eV": {"DD-r²SCAN": 0.69, "HISS": 0.71, "r²SCAN": 0.5}, "absorbed_light_that_frees_the_carrier_eV": {"HSE06": 5.35, "DD-r²SCAN": 6.01, "HISS": 5.82}, "doubts_on_the_cross_section": "In HSE06 the capture releases over three times its relaxation energy, where one vibration gives far too little, and other routes usually take over.", "direct_multiphonon_cross_section_at_300_K_cm²": {"HSE06": "under 1e-24", "DD-r²SCAN": "under 1e-24", "HISS": "under 1e-24", "r²SCAN": "under 1e-24"}, "in_HSE06": {"coupling_eV_per_u½Å": 0.023, "coupling_taken_at": "Ti_Si–v_Si(-1)", "Sommerfeld_factor_at_300_K": 1.0}}, "hole_capture": {"reaction": "Ti_Si–v_Si(-1) + h⁺ → Ti_Si–v_Si(0)", "centre": "attractive", "energy_released_eV": {"HSE06": 1.21, "DD-r²SCAN": 1.84, "HISS": 1.76, "r²SCAN": 0.66}, "barrier_rests_on_an_extended_curve_in": "HSE06, DD-r²SCAN and r²SCAN", "barrier_on_the_curves_eV": {"HSE06": 0.07, "r²SCAN": 0.01}, "Marcus's_barrier_eV": {"HSE06": 0.04, "DD-r²SCAN": 0.22, "HISS": 0.16, "r²SCAN": 0.0}, "emitted_light_eV": {"HSE06": 0.42, "DD-r²SCAN": 0.94, "HISS": 0.81}, "its_width_at_0_K_eV": {"DD-r²SCAN": 0.65}, "absorbed_light_that_frees_the_carrier_eV": {"HSE06": 2.07, "DD-r²SCAN": 2.8, "HISS": 2.76, "r²SCAN": 1.24}, "direct_multiphonon_cross_section_at_300_K_cm²": {"HSE06": 3.9e-14, "DD-r²SCAN": 4.9e-15, "HISS": 1.1e-14}, "its_range_among_the_hybrids_in_decades": 0.9, "in_HSE06": {"coupling_eV_per_u½Å": 0.24, "coupling_taken_at": "Ti_Si–v_Si(-1)", "Sommerfeld_factor_at_300_K": 21.0, "coefficient_at_300_K_cm³_per_s": 4.5e-07, "cross_section_cm²": {"150 K": 7.2e-14, "450 K": 3e-14}, "its_activation_energy_near_300_K_eV": -0.02}}, "agreement_between_methods": {"the_level_lies": {"in the gap's lower half": "HSE06, DD-r²SCAN, HISS and r²SCAN"}, "the_lower_barrier_on_the_curves_is": {"the hole's": "HSE06, DD-r²SCAN, HISS and r²SCAN"}, "the_electron's_capture_is": {"inverted": "HSE06, DD-r²SCAN, HISS and r²SCAN"}, "the_hole's_capture_is": {"inverted": "HSE06, DD-r²SCAN, HISS and r²SCAN"}, "range_of_λ_among_the_hybrids_as_percent_of_its_mean": 17}, "atoms_in_HSE06": {"orbital_that_takes_the_carrier": "By Löwdin's projections at x = 0.5 and one k-point, which can make like atoms differ, it has 69% on N5 (mostly p), and 3% on the half of the atoms that is furthest from the defect.", "bonds_and_near_distances_that_change_most_Å_from_0_to_-1": ["N5–Si3 1.723 → 1.628", "N5–Si2 1.709 → 1.622", "Si2–N9 1.734 → 1.768", "Si3–N8 1.738 → 1.772", "N5–N3 3.039 → 3.072", "Si2–N12 1.741 → 1.774", "Si3–N10 1.725 → 1.757", "N4–N3 3.042 → 3.069"], "columns": "atom | place at x = 0, in Å from the defect's middle | move to x = 1, in Å | moments at x = 0 and 1, in μB | Bader charges likewise", "nearest_atoms": ["N1 | 1.20 -0.56 0.00 | 0.00 0.00 -0.01 | 0.00 0.00 | -1.23 -1.23", "Ti1 | -0.58 -0.95 0.00 | -0.01 0.02 0.01 | 0.00 0.00 | 2.15 2.15", "N2 | 1.82 -1.89 0.00 | 0.01 0.00 0.00 | 0.00 0.00 | -1.57 -1.58", "Si1 | 2.23 0.87 0.00 | -0.01 0.00 0.00 | 0.00 0.00 | 3.18 3.17", "N3 | -2.32 0.05 0.00 | -0.01 -0.01 -0.01 | 0.00 0.02 | -2.18 -2.19", "N4 | -0.93 2.27 -1.54 | 0.01 0.01 -0.01 | 0.70 0.70 | -1.67 -1.67", "N5 | -0.93 2.27 1.55 | 0.03 0.00 0.00 | -0.70 0.00 | -1.67 -2.31", "N6 | -0.78 -1.98 1.57 | 0.00 0.00 0.00 | 0.00 0.00 | -2.13 -2.13", "N7 | -0.78 -1.98 -1.57 | 0.00 0.01 0.01 | 0.00 0.00 | -2.13 -2.14", "Si2 | -0.99 1.27 2.94 | 0.00 0.05 -0.08 | -0.05 0.00 | 3.18 3.18", "Si3 | -1.20 3.97 1.46 | 0.01 -0.10 0.00 | -0.05 0.00 | 3.18 3.18", "N8 | -2.06 4.36 0.00 | 0.01 0.02 -0.01 | 0.00 0.02 | -2.37 -2.38", "N9 | -2.41 0.28 2.90 | 0.01 -0.03 0.01 | -0.02 0.00 | -2.38 -2.39", "N10 | 0.39 4.63 1.43 | -0.01 0.02 -0.01 | -0.02 0.00 | -2.38 -2.39", "N11 | 1.76 2.63 2.91 | 0.06 0.00 0.02 | -0.03 0.00 | -2.38 -2.40", "N12 | -1.02 2.22 4.40 | -0.01 -0.01 -0.01 | 0.00 0.00 | -2.40 -2.40"]}, "curves_in_HSE06": {"columns": "x | Q in u½Å | the cell's energy in eV above its own minimum, of Ti_Si–v_Si(0) | of Ti_Si–v_Si(-1). Brackets mark a point that the curve leaves out, as one charge's electrons are changing their state there or before it, and a dash one that wasn't obtained.", "points": ["-2.18 | -2.12 | 2.583 | (3.525)", "-1.57 | -1.53 | 1.387 | (2.265)", "-1.01 | -0.98 | 0.590 | (1.408)", "-0.48 | -0.47 | 0.137 | (0.896)", "0.00 | 0.00 | 0.000 | (0.651)", "0.25 | 0.24 | 0.038 | 0.398", "0.50 | 0.49 | 0.151 | 0.181", "0.75 | 0.73 | 0.338 | 0.046", "1.00 | 0.97 | 0.588 | 0.000", "1.44 | 1.40 | (1.093) | 0.149", "1.87 | 1.82 | (1.646) | 0.613", "2.30 | 2.24 | – | 1.414", "2.74 | 2.66 | – | 2.616"]}, "host_crystal": {"primitive_cell_Å": ["0.0000 0.0000 -2.9061", "3.8027 -6.5865 0.0000", "-7.6055 0.0000 0.0000"], "supercell_matrix": [[0, 2, 1], [0, 1, -1], [-4, -1, 0]], "nearest_image_Å": 13.2, "means_over_directions_in_r²SCAN": {"optical_permittivity": 4.02, "static_permittivity": 7.75, "mean_longitudinal_optical_phonon_meV": 130}, "masses_of_one_band_and_valley_in_HSE06": {"electron": {"density_of_states": 0.71, "harmonic_mean": 0.47}, "hole": {"density_of_states": 1.0, "harmonic_mean": 0.96}}}, "notes_on_the_results": {"notes_with_values_in_HSE06_unless_they_name_another_method": ["This Ti_Si–v_Si(0) lies 0.19 eV above the lowest that was found at that charge, and so is metastable. The level between the two charges' lowest states is at 1.40 eV from the valence band's edge.", "The search for starts, in HSE06 or r²SCAN, met a state well under its own lowest Ti_Si–v_Si(0), at this charge or another, in which the host had rearranged further or another defect had formed. That state wasn't taken as a start.", "Ti_Si–v_Si(0) has opposed moments, and may be a broken-symmetry stand-in for its true spin state.", "In HSE06, DD-r²SCAN, HISS and r²SCAN Ti_Si–v_Si(-1) changes its electronic state on the way to the conduction band, probably as its remaining hole hops to the carrier's atom. Its curve is extended from before that change.", "In HSE06 the curves leave out one or more points at or between the minima, from where the energy or slope breaks from their trend, so barriers beyond that are less sure."]}, "run_times": ["HSE06 relaxation and search for lower electronic states in our DFT code, 4 runs (167 atoms): 19 to 52 s each on one H100.", "HSE06 in our DFT code: both charges' relaxations, the points of both curves, and the searches for lower electronic states (167 atoms): 201 s on one H100.", "HSE06 relaxation of the perfect supercell, and band edges in the primitive cell, in our DFT code (168 atoms): 27 s on one H200.", "HSE06 electron–phonon couplings with the band edges in our DFT code (167 atoms): 171 s on one H100.", "DD-r²SCAN in our DFT code: both charges' relaxations, the points of both curves, and the searches for lower electronic states (167 atoms): 254 s on one H100.", "DD-r²SCAN relaxation of the perfect supercell, and band edges in the primitive cell, in our DFT code (168 atoms): 17 s on one H200.", "HISS in our DFT code: both charges' relaxations, the points of both curves, and the searches for lower electronic states (167 atoms): 278 s on one H100.", "HISS relaxation of the perfect supercell, and band edges in the primitive cell, in our DFT code (168 atoms): 37 s on one H200.", "r²SCAN in our DFT code: both charges' relaxations, the points of both curves, and the searches for lower electronic states (167 atoms): 770 s on 32 vCPUs (AMD EPYC 9755).", "r²SCAN relaxation of the perfect supercell, and band edges in the primitive cell, in our DFT code (168 atoms): 12 s on 32 vCPUs (AMD EPYC)."]}